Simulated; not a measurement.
{"property": "capture of carriers at a defect's level", "host": "α-quartz SiO₂", "formula": "SiO2", "space_group": "P3_221", "defect": "a vacancy of Si next to an interstitial H", "symbol": "v_Si–H_i", "level": "(-1/-2)", "series": ["Capture at the levels of v_Si–H_i in α-quartz SiO₂", "Capture at the (-1/-2) level of v_Si in α-quartz SiO₂, alone and with a neighbouring defect", "Capture at the (-1/-2) level of H_i in α-quartz SiO₂, alone and with a neighbouring defect"], "method": "Every value is calculated by DFT, and not measured, in our plane-wave PAW DFT code. Each is under its method's name: the screened hybrid HSE06; DD-r²SCAN, which is r²SCAN with a share of 1/ε∞ = 0.417 of unscreened exact exchange; the middle-range hybrid HISS; or plain r²SCAN, whose gap is too narrow. The cell has 144 sites, on r²SCAN's lattice, with one mean-value k-point and smooth cutoffs centred on 510 eV (HSE06 and HISS) and 540 eV (DD-r²SCAN and r²SCAN). Each charge's start came from a search of many sites, shapes and spins in r²SCAN and HSE06, on an earlier build. HSE06 relaxed those starts. To find two states that a downhill path joins, one charge's structure is then given the other charge and relaxed. Each method relaxed both states at those spins, and followed each along the line through the minima, with closed shells kept unpolarised. Lower electronic states were searched for at both minima's structures, and not at the other points. The points take a looser SCF tolerance than the default, which moved a test's energy by under 0.2 meV. Where the carrier leaves its orbital on the defect, the difference of the two curves is extended as a straight line. Levels have Kumagai and Oba's correction (Phys. Rev. B 89, 195205), and count from that method's own band edges. The ions beyond the cell are added, as a second vibration that a point charge displaces, to the relaxation energies, Huang–Rhys factors, light, barriers and cross-sections. Cross-sections follow Alkauskas, Yan and Van de Walle (Phys. Rev. B 90, 075202), on each method's anharmonic curves. All take HSE06's electron–phonon coupling with the bands within 26 meV of the edge, uncorrected for the cell's charge, and a point charge's Sommerfeld factor at HSE06's harmonic mean mass. That analysis is by our own code. There is no spin–orbit coupling, dispersion term, vibrational entropy or narrowing of the gap by vibrations.", "lab_check": {"result": "This kind missed most of the marks that were set before it was compared with measurements. Only its levels passed. The figures are HSE06's, mostly for Si, Ge and GaN, and no gate oxide or silicon nitride was checked.", "levels": "Passed in HSE06 and DD-r²SCAN, and missed in the other two. 55 of 57 were found, and missed by 0.13 eV on average (10% of the gap), and by up to 0.67. DD-r²SCAN's missed by 0.13, HISS's by 0.18 and r²SCAN's by 0.28. Differences within a host missed by 0.14 eV, which is 90% of their mean size, though those over 0.2 eV had the right sign in 93% of pairs. The only three in oxides (Ga₂O₃ and ZnO) were all about 0.4 eV too shallow (34 to 71% of their depth). HSE06's gaps of GaN and AlN are 8% too narrow, and the other hybrids' 5 to 16% too wide. Oxides' gaps may be further off.", "relaxation_energies": "Missed. 20 were too large by 0.17 eV on average (53% of the measured mean), as an offset and not a factor, and the other hybrids' were larger still. In GaN about 0.07 eV of that comes from how the measured ones are defined. Changes within a host were good to 28%, and those over 0.1 eV had the right sign in 96% of pairs. Ten phonon energies were 37% too low, largely as they leave out the ions beyond the cell.", "light": "Missed. All 16 energies were too low, by 0.45 eV on average (17%; DD-r²SCAN's missed by 12% and HISS's by 11%) and by up to 1.3 in ZnO, though changes over 0.2 eV within a host all had the right sign. Ten widths in GaN were within 11% on average, but their order was unreliable.", "cross_sections": "Missed badly. 30 of 44 got a value. The 16 that release under three times their relaxation energy were off by a median factor of 10, and by up to 10⁵. The other 14 were off by a median factor of about 6,000, and by up to 10¹⁰ or more, nearly all too low, as were all 7 at attractive centres.", "barriers": "Missed. The cross-sections' own had a value for only 11, which missed by 0.02 eV on average, or as much as their size. Of the 16 classical barriers on the curves, 8 were under 0.1 eV, and the rest were 0.12 to 2.3 eV. So a high barrier or a small cross-section here doesn't show that the real capture is slow."}, "known_error": "A random sample, of 69 levels of 25 defects, was repeated in HSE06 in a cell about twice as large, at one k-point. In gaps over 2 eV the levels moved by 0.3% of the gap on average, the relaxation energies by 1.5% of their mean and the barriers by 5% of theirs. In narrower gaps those were 1.3%, 7% and 27%, the last mostly in a few cases. Cross-sections typically moved under twofold, but at worst by over 10⁵ (in Ge). By the later, fuller set of those repeats, about one in nine distances between the minima, and one in seven Huang–Rhys factors, moved by 10% or more. Searching 26 crossings in all coordinates changed their barriers by about 20% of their mean, and lowered 5 by over 0.1 eV. In a small cell, VASP's HSE06 repeated 172 sums of the two relaxation energies to 0.3% of their mean in the wider gaps, and to 0.5% in the narrower. In one more it ended in another electronic state, and was 55% higher. A barrier that rests on an extended curve is rough. Searching 61 defects again, with three times the random moves, found a lower state at 7 of their 183 stable charges (4%).", "definitions": "Q is the mass-weighted distance along the straight line from the higher charge's minimum (x = 0) to the lower's (x = 1). A charge's relaxation energy is its energy at the other's structure above its own minimum. Its phonon energy is from the cell's curvature along Q about that minimum, and its Huang–Rhys factor counts the phonons in its relaxation. A barrier on the curves is the least classical energy at which the two states meet, with the carrier at its band's edge. Tunnelling or a crossing off the line can make a real activation energy far lower, and a repulsive centre's field adds to it. Marcus's is (released − λ)²/4λ, for the mean relaxation energy λ, where the two are within twofold. A capture is inverted if it releases more than the final charge's relaxation energy. Light's energies are vertical ones, between the level and that band's edge. They're given where they lie in the gap and both charges keep the carrier on the defect, and don't show that it glows. A width is at half height, for a Gaussian. It takes one vibration along the line for all those in the cell, and so is narrower than they would give wherever soft and stiff ones both take part. A cross-section is for direct capture by many phonons alone, into one final structure, and is the coefficient over √(3kT/m), with the density-of-states mass. It leaves out capture through excited or hydrogen-like states, other vibrations, Auger capture and light, so a real one can be far larger. The carrier is taken to be in its band, though many oxides trap holes by themselves. A host's atom between the sites, with an empty site beside it, has sometimes just swung aside by about 1 Å, with its bonds whole. A small v is a vacancy.", "notes_with_values_in_HSE06_unless_they_name_another_method": ["Some of these results are doubtful; see the notes after them."], "band_gap_eV": {"HSE06": 7.82, "DD-r²SCAN": 10.58, "HISS": 8.97, "r²SCAN": 6.61}, "level_above_valence_band_eV": {"HSE06": 4.54, "DD-r²SCAN": 6.04, "HISS": 5.21, "r²SCAN": 3.43}, "distance_between_the_minima_u½Å": {"HSE06": 6.94, "DD-r²SCAN": 7.2, "HISS": 7.17, "r²SCAN": 6.86}, "longest_move_of_an_atom_Å": {"HSE06": 1.1, "DD-r²SCAN": 1.12, "HISS": 1.11, "r²SCAN": 1.09}, "part_of_each_relaxation_energy_from_ions_beyond_the_cell_eV": 0.33, "states": [{"charge": -1, "net_spin_μB": 0, "structure_in_HSE06": "One Si lies between the sites, with 4 O at 1.59 to 1.70 Å. One O lies between the sites, with 1 O at 1.45 Å and 1 Si at 1.70 Å. One H lies between the sites, with 1 O at 1.09 Å. A 4-fold site of Si is empty, 1.10 Å from the Si, 1.02 Å from the O and 3.74 Å from the H. A 4-fold site of Si is empty, 2.42 Å from the Si, 2.80 Å from the O and 0.92 Å from the H. A 2-fold site of O is empty, 1.49 Å from the Si, 1.26 Å from the O and 2.16 Å from the H.", "relaxation_energy_eV": {"HSE06": 3.05, "DD-r²SCAN": 3.94, "HISS": 3.78, "r²SCAN": 2.14}, "phonon_energy_meV": {"HSE06": 48, "DD-r²SCAN": 50, "HISS": 51, "r²SCAN": 44}, "Huang_Rhys_factor": {"HSE06": 60.0, "DD-r²SCAN": 75.0, "HISS": 71.0, "r²SCAN": 44.0}}, {"charge": -2, "net_spin_μB": 1, "structure_in_HSE06": "One O lies between the sites, with 2 Si at 1.60 to 1.82 Å. One H lies between the sites, with 1 O at 1.06 Å. A 2-fold site of O is empty, 1.04 Å from the O and 2.29 Å from the H. A 4-fold site of Si is empty, 1.73 Å from the O and 1.05 Å from the H. The two empty sites are 1.61 Å apart. Those two atoms are 2.71 Å apart.", "relaxation_is_a_rough_one_from_an_extended_curve_in": "HSE06, HISS and r²SCAN", "relaxation_energy_eV": {"HSE06": 4.83, "DD-r²SCAN": 5.45, "HISS": 5.43, "r²SCAN": 4.41}, "phonon_energy_meV": {"HSE06": 30, "DD-r²SCAN": 32, "HISS": 31, "r²SCAN": 29}, "Huang_Rhys_factor": {"HSE06": 150.0, "DD-r²SCAN": 160.0, "HISS": 170.0, "r²SCAN": 140.0}}], "electron_capture": {"reaction": "v_Si–H_i(-1) + e⁻ → v_Si–H_i(-2)", "centre": "repulsive", "energy_released_eV": {"HSE06": 3.29, "DD-r²SCAN": 4.54, "HISS": 3.76, "r²SCAN": 3.18}, "barrier_on_the_curves_eV": {"DD-r²SCAN": 0.06}, "Marcus's_barrier_eV": {"HSE06": 0.03, "DD-r²SCAN": 0.0, "HISS": 0.04}, "absorbed_light_that_frees_the_carrier_eV": {"HSE06": 6.34, "DD-r²SCAN": 8.48, "HISS": 7.54, "r²SCAN": 5.32}, "no_cross_section": "No usable electron–phonon coupling was obtained."}, "hole_capture": {"reaction": "v_Si–H_i(-2) + h⁺ → v_Si–H_i(-1)", "centre": "attractive", "energy_released_eV": {"HSE06": 4.54, "DD-r²SCAN": 6.04, "HISS": 5.21, "r²SCAN": 3.43}, "barrier_on_the_curves_eV": {"HSE06": "not found, as the level stops moving", "DD-r²SCAN": "not found, as the level stops moving", "HISS": "not found, as the level stops moving", "r²SCAN": "not found, as the level stops moving"}, "Marcus's_barrier_eV": {"HSE06": 0.02, "DD-r²SCAN": 0.1, "HISS": 0.02}, "emitted_light_eV": {"HSE06": 1.48, "DD-r²SCAN": 2.1, "HISS": 1.43, "r²SCAN": 1.29}, "no_cross_section": "No usable electron–phonon coupling was obtained."}, "agreement_between_methods": {"the_level_lies": {"in the gap's upper half": "HSE06, DD-r²SCAN, HISS and r²SCAN"}, "the_electron's_capture_is": {"not inverted": "HSE06, DD-r²SCAN, HISS and r²SCAN"}, "the_hole's_capture_is": {"inverted": "HSE06, DD-r²SCAN, HISS and r²SCAN"}, "range_of_λ_among_the_hybrids_as_percent_of_its_mean": 17}, "atoms_in_HSE06": {"orbital_that_takes_the_carrier": "By Löwdin's projections at x = 0.5 and one k-point, which can make like atoms differ, it has 52% on O1 (mostly p) and 34% on O3 (mostly p), and 0% on the half of the atoms that is furthest from the defect.", "bonds_and_near_distances_that_change_most_Å_from_-1_to_-2": ["O3–O1 1.451 → 2.300", "O3–Si1 2.318 → 1.881", "O7–O2 2.801 → 3.030", "O7–Si1 1.629 → 1.817", "O7–O4 2.766 → 2.936", "Si2–O3 1.642 → 1.572", "O4–H1 1.357 → 1.423", "Si1–O1 1.701 → 1.639", "O4–O2 2.443 → 2.480"], "columns": "atom | place at x = 0, in Å from the defect's middle | move to x = 1, in Å | moments at x = 0 and 1, in μB | Bader charges likewise", "nearest_atoms": ["Si1 | -1.01 0.77 0.11 | -0.01 -0.35 0.19 | 0.00 0.03 | 3.33 3.34", "O1 | -0.85 -0.83 0.67 | 0.98 0.09 -0.49 | 0.00 0.83 | -0.76 -0.90", "H1 | 1.92 -0.15 -0.98 | 0.21 0.20 -0.14 | 0.00 0.00 | 0.68 0.69", "O2 | 2.33 0.36 -0.11 | 0.34 0.19 -0.24 | 0.00 0.01 | -1.56 -1.55", "O3 | -1.92 -0.70 1.65 | 0.08 -0.19 -0.28 | 0.00 0.07 | -0.92 -1.61", "O4 | 1.35 -0.73 -2.06 | 0.13 0.17 -0.17 | 0.00 0.02 | -1.58 -1.57", "O5 | -0.90 1.64 1.45 | -0.12 -0.19 0.13 | 0.00 0.00 | -1.67 -1.68", "O6 | -2.49 0.88 -0.47 | 0.09 -0.27 -0.08 | 0.00 0.00 | -1.68 -1.68", "O7 | -0.08 1.42 -1.06 | -0.07 0.07 0.17 | 0.00 0.03 | -1.66 -1.63", "Si2 | -2.66 -1.80 2.62 | 0.03 0.13 -0.14 | 0.00 0.01 | 3.33 3.33"]}, "curves_in_HSE06": {"columns": "x | Q in u½Å | the cell's energy in eV above its own minimum, of v_Si–H_i(-1) | of v_Si–H_i(-2). Brackets mark a point that the curve leaves out, as one charge's electrons are changing their state there or before it, and a dash one that wasn't obtained.", "points": ["-0.38 | -2.67 | 2.622 | –", "-0.29 | -2.03 | 1.423 | –", "-0.20 | -1.39 | 0.624 | –", "-0.11 | -0.77 | 0.177 | (4.663)", "0.00 | 0.00 | 0.000 | (4.300)", "0.10 | 0.69 | 0.120 | 3.341", "0.20 | 1.39 | 0.434 | 2.399", "0.30 | 2.08 | 0.866 | 1.695", "0.40 | 2.77 | 1.336 | 1.194", "0.50 | 3.47 | 1.764 | 0.834", "0.60 | 4.16 | 2.099 | 0.563", "0.70 | 4.86 | 2.335 | 0.346", "0.80 | 5.55 | 2.493 | 0.171", "0.90 | 6.24 | 2.609 | 0.047", "1.00 | 6.94 | 2.722 | 0.000", "1.18 | 8.16 | 3.010 | 0.184", "1.31 | 9.11 | 3.368 | 0.615", "1.46 | 10.16 | (3.954) | 1.396", "1.63 | 11.30 | – | 2.583"]}, "host_crystal": {"primitive_cell_Å": ["4.9192 0.0000 0.0000", "-2.4596 4.2602 0.0000", "0.0000 0.0000 5.4160"], "supercell_matrix": [[-2, 1, 0], [-2, -3, 0], [2, 1, 2]], "nearest_image_Å": 13, "means_over_directions_in_r²SCAN": {"optical_permittivity": 2.4, "static_permittivity": 4.5, "mean_longitudinal_optical_phonon_meV": 124}, "masses_of_one_band_and_valley_in_HSE06": {"electron": {"density_of_states": 0.49, "harmonic_mean": 0.49}, "hole": {"density_of_states": 4.2, "harmonic_mean": 3.0}}}, "notes_on_the_results": {"notes_with_values_in_HSE06_unless_they_name_another_method": ["At the other charge's structure v_Si–H_i(-1) has a lower electronic state than the one whose values are given: by 0.84 eV in HSE06 (net spin 2 μB), 1.90 eV in DD-r²SCAN (net spin 0 μB), 1.42 eV in HISS (net spin 0 μB) and 0.56 eV in r²SCAN (net spin 2 μB).", "v_Si–H_i(-2) is never the lowest charge (a negative U), by at least 0.01 eV: -1 and -3 are equal at 4.53 eV from the valence band's edge.", "In HSE06, DD-r²SCAN, HISS and r²SCAN the level stops moving along the line before it reaches the valence band. An excited state, which an extended curve may follow, or other motions could still take it there, so this doesn't show that holes are captured slowly.", "In HSE06, DD-r²SCAN, HISS and r²SCAN an atom moves by over 0.6 Å, so one straight vibration describes the change only roughly.", "A level that involves a strongly relaxed state can depend on the cell. "]}, "run_times": ["HSE06 relaxation and search for lower electronic states in our DFT code, 3 runs (144 atoms): 17 to 35 s each on one H100.", "HSE06 in our DFT code: both charges' relaxations, the points of both curves, and the searches for lower electronic states (144 atoms): 253 s on one H100.", "HSE06 relaxation of the perfect supercell, and band edges in the primitive cell, in our DFT code (144 atoms): 15 s on one H200.", "HSE06 electron–phonon couplings with the band edges in our DFT code (144 atoms): 54 s on one H100.", "DD-r²SCAN in our DFT code: both charges' relaxations, the points of both curves, and the searches for lower electronic states (144 atoms): 258 s on one H100.", "DD-r²SCAN relaxation of the perfect supercell, and band edges in the primitive cell, in our DFT code (144 atoms): 14 s on one H200.", "HISS in our DFT code: both charges' relaxations, the points of both curves, and the searches for lower electronic states (144 atoms): 300 s on one H100.", "HISS relaxation of the perfect supercell, and band edges in the primitive cell, in our DFT code (144 atoms): 24 s on one H200.", "r²SCAN in our DFT code: both charges' relaxations, the points of both curves, and the searches for lower electronic states (144 atoms): 838 s on 32 vCPUs (AMD EPYC 9755).", "r²SCAN relaxation of the perfect supercell, and band edges in the primitive cell, in our DFT code (144 atoms): 10 s on 32 vCPUs (AMD EPYC)."]}